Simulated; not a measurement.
{"subject": "A step of wet etching: the Si–Si bond of Si(OH)₃–SiH₂BH₃⁻, attacked in water by water, with 3 further water molecules", "context": "The cluster is a free molecule that stands for one site of boron-doped silicon, with no lattice to hold it. The etchant is met in rinses and every aqueous bath. Clusters and etchants are crossed systematically, so this needn't be a workable etch, and one step's rate isn't a film's etch rate.", "cluster_smiles": "[BH3-][SiH2:2][Si:1](O)(O)O", "etchant_smiles": "[OH2:3]", "numbered_atoms": "1 is the centre, 2 leaves it, and 3 or an atom like it attacks. Protons on N, O, S and halogens are free to move, so the names are of the starting forms.", "total_charge": -1, "method": {"search": "A learned potential (OrbMol-v2), with a correction for the solvent that we fitted to DFT, searched at random for the complexes, intermediates and saddles, with protons passing directly or by way of the other molecules. It kept only paths on which the named etchant breaks the named bond, though a water may bind the centre too, and which leave the cluster's other bonds whole. So an attack by another of the molecules, on another bond or on a capping group may be faster. Most of that search ran on a quicker network that we taught to copy the potential, which then refined the lowest. All structures are closed shells, so no path by way of radicals, or of the solid's own electrons and holes, was searched.", "structures_and_vibrations": "B3LYP-D4 in PySCF, in a C-PCM continuum of water with SMD's radii (but at least 2 Å for metals), then converged the lowest candidates, followed each saddle downhill to both its ends by relaxations in short steps, and gave the vibrations, by differences of its forces. Its basis is def2-SVP on H to F, and def2-TZVP on heavier atoms without the main groups' f functions, with diffuse functions on N, chalcogens and halogens. Every structure, vibration and energy here is from DFT or beyond. ", "energies": "Final energies are single points by PySCF, in the def2-TZVPD basis with density fitting, in SMD's continuum of water at 25 °C, with SMD18's radii for Br and I and at least 2 Å for each metal. Elements past Kr have def2's scalar-relativistic core potentials, and there is no other relativity, no spin–orbit coupling and no counterpoise correction. The second continuum is C-PCM, with 1.2 times the van der Waals radii (1.32 Å for H, and at least 2.4 Å for metals) and no surface tensions. The values in a vacuum are on the same structures. There most ions with two or more negative charges don't bind their last electrons, which only the basis holds in. CCSD(T) is a composite estimate of its basis limit in a vacuum, with ωB97M-V's solvation energy added: Hartree–Fock in quadruple zeta, MP2's correlation extrapolated from triple and quadruple zeta (both by PySCF), and Psi4's DLPNO-CCSD(T) less its local MP2 in triple zeta, with its normal cut-offs, but for a tight one on pairs and looser ones on triples. The bases are jun-cc-pV(n+d)Z for H, B to F and Al to Cl, cc-pwCVnZ for the d block, and aug-cc-pwCVnZ less its highest diffuse shell for the heavier p block, with core potentials from Cu on. The d block's outer cores and the heavier p block's d shells are correlated, and other cores are frozen. On 14 small reactions of ours, the local approximation was 0.014 eV (0.6% of their mean size) from canonical CCSD(T) on average, and at most 0.04 eV (3%), and bound every complex a little too weakly.", "charges_and_bond_orders": "Charges, Wiberg's bond orders (both in intrinsic atomic orbitals) and frontier levels are ωB97M-V's in SMD. Atoms are numbered by their lines in that point's own structure, and angles are in degrees.", "free_energies": "A free energy adds to each method's energy the zero-point and thermal terms of a rigid rotor and harmonic oscillator, with Grimme's free-rotor entropy for soft modes, at 1 mol/L. Each state is the lowest arrangement that was found for it, with no symmetry number or entropy of conformers, so values are for one bond. Changes of conformer and of hydrogen bonds, the moves of protons away from an intermediate's centre or within the reactants' and products' complexes, and a metal's uptake of water are all taken to be fast.", "barriers_and_rates": "The barrier is the largest rise in free energy along the path, from the separate reactants, their complex, or any intermediate that is reached before that rise's top. B3LYP-D4, with estimated thermal terms, judges which minima off the path are so reached. But where such a minimum seemed deep enough to raise the barrier, and its way in lay within about 30 kJ/mol of that top, ωB97M-V at 25 °C settles it for all methods. Every method's barrier is along the path that is lowest by ωB97M-V, which needn't be its own lowest. Rates are Eyring's, with no tunnelling or recrossing. The continuum is that of pure water at 25 °C at every temperature, which is a rough stand-in for a hot or concentrated bath, and its own entropy is counted in the energy. Bringing molecules together costs a gas's entropy here, so a barrier from the separate reactants probably grows too fast with temperature, by roughly 15 kJ/mol in 100 K, and these rates give no reliable activation energy."}, "known_errors": "These calculations missed their check against measurements, in every method. On 31 measured rates of molecules in water, ωB97M-V's barriers are 13 kJ/mol (17%) off on average, which is over a hundredfold in rate. It orders 49 of 53 clearly different pairs of molecules' rates rightly, but its differences are about as far off as the measured ones are large. Against 19 etch rates of Si, Ge and their compounds, each taken as one site's barrier, it's 27 kJ/mol (30%) off, and orders only 16 of 21 clear pairs rightly, so it doesn't predict selectivities. Its 22 activation energies are 30 kJ/mol (51%) too low on average. No molecule tested an oxidation, fluoride's attack on Si, or any bond of Si or Ge but Si–O, and nothing tested HfO₂, ZrO₂, a low-k film or any III–V compound but AlN. For Si–Si and Si–H bonds, ωB97M-V's barriers are 4 kJ/mol (5%) off on average against five etch rates of silicon, in baths with no oxidant. In our own tests, three new searches in place of the one, with an earlier and less thorough way of following them up, moved 102 barriers by 4 kJ/mol (6%) on average, 13 of them by over 10, and by at most 26. Converging and vibrating the structures again in a triple-zeta basis on every atom moved 21 smaller cases' barriers by 1.2 kJ/mol (1.4%) on average, and by at most 4. The forces leave out the grid's response. Adding it, on a finer grid, moved 34 structures' free energies by 0.3 kJ/mol on average (0.4% of a typical barrier), and by at most 3.", "separate_reactants": {"about": "The zero of every level is the cluster alone at 1 mol/L, and the etchant together with its waters at 13.8 mol/L, which is pure water's 55.3 shared among such clusters, each in the continuum.", "cluster": {"centre": "Si3", "centre's_charge": 1.52, "centre's_neighbours": [{"atoms": "Si3–Si2", "group": "SiH₂(B), which leaves", "length_ang": 2.339, "bond_order": 0.91, "charge": 0.23}, {"atoms": "Si3–O4", "group": "OH", "length_ang": 1.67, "bond_order": 0.71, "charge": -0.93, "hydrogen_bonds_accepted": 0, "angle_from_the_leaving_atom": 111}, {"atoms": "Si3–O5", "group": "OH", "length_ang": 1.66, "bond_order": 0.73, "charge": -0.92, "hydrogen_bonds_accepted": 0, "angle_from_the_leaving_atom": 120}, {"atoms": "Si3–O6", "group": "OH", "length_ang": 1.666, "bond_order": 0.72, "charge": -0.92, "hydrogen_bonds_accepted": 0, "angle_from_the_leaving_atom": 112}], "highest_filled_eV": -8.521, "lowest_empty_eV": 0.82}, "etchant_with_its_waters": {"molecules": "4 H₂O", "highest_filled_eV": -11.552}}, "mechanism": "associative: the centre takes a new group, and the bond breaks afterwards", "lowest_path_found": [{"point": "the reactants' complex", "molecules": "BSi₂H₈O₃⁻ + 4 H₂O", "free_energy_at_25_C_kJ_per_mol": {"ωB97M-V": 10.4, "PBE0-D3(BJ)": 3.5, "r²SCAN-D4": 2.3, "LC-ωPBE-D3(BJ)": 12.3, "CCSD(T)": 11.4, "ωB97M-V in C-PCM": 8.6}, "energy_without_thermal_terms_by_ωB97M-V_kJ_per_mol": -47.4, "centre": "Si3", "centre's_charge": 1.51, "centre's_neighbours": [{"atoms": "Si3–Si2", "group": "SiH₂(B), which leaves", "length_ang": 2.35, "bond_order": 0.9, "charge": 0.22}, {"atoms": "Si3–O4", "group": "OH", "length_ang": 1.655, "bond_order": 0.74, "charge": -0.95, "hydrogen_bonds_accepted": 0, "angle_from_the_leaving_atom": 113}, {"atoms": "Si3–O5", "group": "OH", "length_ang": 1.664, "bond_order": 0.73, "charge": -0.92, "hydrogen_bonds_accepted": 0, "angle_from_the_leaving_atom": 116}, {"atoms": "Si3–O6", "group": "OH", "length_ang": 1.668, "bond_order": 0.71, "charge": -0.92, "hydrogen_bonds_accepted": 1, "angle_from_the_leaving_atom": 112}]}, {"point": "saddle 1", "what": "Between the two ends of its descents, Si3–O7 forms, H19 moves from O7 to O9 and H23 moves from O9 to O10.", "unstable_mode_per_cm": "589i", "that_mode_mostly_changes": ["O9–H23", "O10–H23"], "free_energy_at_25_C_kJ_per_mol": {"ωB97M-V": 112.4, "PBE0-D3(BJ)": 103.4, "r²SCAN-D4": 94.5, "LC-ωPBE-D3(BJ)": 109.3, "CCSD(T)": 123.1, "ωB97M-V in C-PCM": 119.6}, "energy_without_thermal_terms_by_ωB97M-V_kJ_per_mol": 54.8, "centre": "Si3", "centre's_charge": 1.5, "centre's_neighbours": [{"atoms": "Si3–Si2", "group": "SiH₂(B), which leaves", "length_ang": 2.369, "bond_order": 0.87, "charge": 0.2}, {"atoms": "Si3–O4", "group": "OH", "length_ang": 1.717, "bond_order": 0.63, "charge": -0.87, "hydrogen_bonds_accepted": 1, "angle_from_the_leaving_atom": 127}, {"atoms": "Si3–O5", "group": "OH", "length_ang": 1.787, "bond_order": 0.56, "charge": -0.97, "hydrogen_bonds_accepted": 0, "angle_from_the_leaving_atom": 95}, {"atoms": "Si3–O6", "group": "OH", "length_ang": 1.707, "bond_order": 0.67, "charge": -0.94, "hydrogen_bonds_accepted": 0, "angle_from_the_leaving_atom": 118}, {"atoms": "Si3–O7", "group": "OH", "length_ang": 1.871, "bond_order": 0.45, "charge": -0.88, "hydrogen_bonds_accepted": 1, "angle_from_the_leaving_atom": 91}], "other_changing_bonds": [{"atoms": "O7–H19", "length_ang": 1.462, "bond_order": 0.23}, {"atoms": "O9–H19", "length_ang": 1.052, "bond_order": 0.61}, {"atoms": "O9–H23", "length_ang": 1.239, "bond_order": 0.4}, {"atoms": "O10–H23", "length_ang": 1.181, "bond_order": 0.45}]}, {"point": "intermediate 1", "what": "an adduct", "molecules": "BSi₂H₉O₄²⁻ + H₃O⁺ + 2 H₂O", "free_energy_at_25_C_kJ_per_mol": {"ωB97M-V": 109.1, "PBE0-D3(BJ)": 102.2, "r²SCAN-D4": 95.8, "LC-ωPBE-D3(BJ)": 107.5, "CCSD(T)": 117.7, "ωB97M-V in C-PCM": 114.3}, "energy_without_thermal_terms_by_ωB97M-V_kJ_per_mol": 47.5, "centre": "Si3", "centre's_charge": 1.49, "centre's_neighbours": [{"atoms": "Si3–Si2", "group": "SiH₂(B), which leaves", "length_ang": 2.37, "bond_order": 0.87, "charge": 0.2}, {"atoms": "Si3–O4", "group": "OH", "length_ang": 1.807, "bond_order": 0.55, "charge": -0.98, "hydrogen_bonds_accepted": 0, "angle_from_the_leaving_atom": 96}, {"atoms": "Si3–O5", "group": "OH", "length_ang": 1.811, "bond_order": 0.52, "charge": -0.89, "hydrogen_bonds_accepted": 1, "angle_from_the_leaving_atom": 89}, {"atoms": "Si3–O6", "group": "OH", "length_ang": 1.742, "bond_order": 0.58, "charge": -0.84, "hydrogen_bonds_accepted": 1, "angle_from_the_leaving_atom": 116}, {"atoms": "Si3–O10", "group": "OH", "length_ang": 1.702, "bond_order": 0.68, "charge": -0.93, "hydrogen_bonds_accepted": 0, "angle_from_the_leaving_atom": 130}]}, {"point": "saddle 2", "what": "Between the two ends of its descents, Si3–Si2 breaks and H17 moves from O5 to Si2.", "unstable_mode_per_cm": "178i", "that_mode_mostly_changes": ["Si2–Si3", "Si2–H17"], "free_energy_at_25_C_kJ_per_mol": {"ωB97M-V": 159.7, "PBE0-D3(BJ)": 150.2, "r²SCAN-D4": 146.1, "LC-ωPBE-D3(BJ)": 172.3, "CCSD(T)": 169.5, "ωB97M-V in C-PCM": 165.8}, "energy_without_thermal_terms_by_ωB97M-V_kJ_per_mol": 101.7, "centre": "Si3", "centre's_charge": 1.84, "centre's_neighbours": [{"atoms": "Si3–Si2", "group": "SiH₂(B), which leaves", "length_ang": 3.179, "bond_order": 0.26, "charge": -0.27}, {"atoms": "Si3–O4", "group": "OH", "length_ang": 1.653, "bond_order": 0.74, "charge": -0.92, "hydrogen_bonds_accepted": 0, "angle_from_the_leaving_atom": 81}, {"atoms": "Si3–O5", "group": "OH", "length_ang": 1.666, "bond_order": 0.69, "charge": -0.89, "hydrogen_bonds_accepted": 1, "angle_from_the_leaving_atom": 82}, {"atoms": "Si3–O6", "group": "OH", "length_ang": 1.671, "bond_order": 0.68, "charge": -0.86, "hydrogen_bonds_accepted": 1, "angle_from_the_leaving_atom": 78}, {"atoms": "Si3–O10", "group": "OH", "length_ang": 1.664, "bond_order": 0.7, "charge": -0.93, "hydrogen_bonds_accepted": 0, "angle_from_the_leaving_atom": 177}], "other_changing_bonds": [{"atoms": "Si2–H17", "length_ang": 2.664, "bond_order": 0.06}]}, {"point": "the products' complex", "molecules": "SiH₄O₄ + BSiH₆⁻ + 3 H₂O", "free_energy_at_25_C_kJ_per_mol": {"ωB97M-V": -99.9, "PBE0-D3(BJ)": -85.2, "r²SCAN-D4": -98.9, "LC-ωPBE-D3(BJ)": -87.2, "CCSD(T)": -95.1, "ωB97M-V in C-PCM": -105.5}, "energy_without_thermal_terms_by_ωB97M-V_kJ_per_mol": -147.4, "centre": "Si3", "centre's_charge": 1.94, "centre's_neighbours": [{"atoms": "Si3–Si2", "group": "SiH₃(B), which leaves", "length_ang": 4.261, "bond_order": 0, "charge": 0.51}, {"atoms": "Si3–O4", "group": "OH", "length_ang": 1.629, "bond_order": 0.77, "charge": -0.94, "hydrogen_bonds_accepted": 0}, {"atoms": "Si3–O5", "group": "OH", "length_ang": 1.633, "bond_order": 0.76, "charge": -0.94, "hydrogen_bonds_accepted": 0}, {"atoms": "Si3–O6", "group": "OH", "length_ang": 1.636, "bond_order": 0.75, "charge": -0.91, "hydrogen_bonds_accepted": 0}, {"atoms": "Si3–O10", "group": "OH", "length_ang": 1.649, "bond_order": 0.71, "charge": -0.89, "hydrogen_bonds_accepted": 1}]}], "barrier": {"at_25_C_kJ_per_mol": {"ωB97M-V": 159.7, "PBE0-D3(BJ)": 150.2, "r²SCAN-D4": 146.1, "LC-ωPBE-D3(BJ)": 172.3, "CCSD(T)": 169.5, "ωB97M-V in C-PCM": 165.8}, "range_over_the_methods_kJ_per_mol": 26.2, "that_range_as_percent_of_ωB97M-V's_barrier": 16, "by_ωB97M-V_it_runs": "from the separate reactants to saddle 2", "its_parts_by_ωB97M-V_kJ_per_mol": {"energy_in_a_vacuum": 113.8, "the_continuum": -12.1, "zero_point_energy": 8.6, "thermal_enthalpy": -5.9, "minus_T_times_entropy": 55.2}, "the_same_rise_by_the_structures'_B3LYP-D4_kJ_per_mol": 170.2}, "rates": [{"celsius": 25, "barrier_by_ωB97M-V_kJ_per_mol": 159.7, "log10_of_the_rate_per_second_in_pure_water": {"ωB97M-V": -15.2, "PBE0-D3(BJ)": -13.5, "r²SCAN-D4": -12.8, "LC-ωPBE-D3(BJ)": -17.4, "CCSD(T)": -16.9, "ωB97M-V in C-PCM": -16.3}}, {"celsius": 80, "barrier_by_ωB97M-V_kJ_per_mol": 170.2, "log10_of_the_rate_per_second_in_pure_water": {"ωB97M-V": -12.3, "PBE0-D3(BJ)": -10.9, "r²SCAN-D4": -10.3, "LC-ωPBE-D3(BJ)": -14.2, "CCSD(T)": -13.8, "ωB97M-V in C-PCM": -13.2}}, {"celsius": 160, "barrier_by_ωB97M-V_kJ_per_mol": 185.9, "log10_of_the_rate_per_second_in_pure_water": {"ωB97M-V": -9.5, "PBE0-D3(BJ)": -8.3, "r²SCAN-D4": -7.8, "LC-ωPBE-D3(BJ)": -11.0, "CCSD(T)": -10.6, "ωB97M-V in C-PCM": -10.2}}], "another_path": {"mechanism": "direct: no adduct of the new group was found to lie on the path", "points": ["the reactants' complex", {"point": "saddle 3", "what": "Between the two ends of its descents, Si3–O10 forms, Si3–Si2 breaks, H18 moves from O6 to Si2, H19 moves from O10 to O7, H20 moves from O7 to O8 and H21 moves from O8 to O6.", "unstable_mode_per_cm": "158i", "that_mode_mostly_changes": ["Si2–Si3", "Si2–H18"], "free_energy_at_25_C_kJ_per_mol": {"ωB97M-V": 164.8, "PBE0-D3(BJ)": 156.7, "r²SCAN-D4": 151.5, "LC-ωPBE-D3(BJ)": 178.5, "CCSD(T)": 175.6, "ωB97M-V in C-PCM": 171.6}, "energy_without_thermal_terms_by_ωB97M-V_kJ_per_mol": 104.4, "centre": "Si3", "centre's_charge": 1.86, "centre's_neighbours": [{"atoms": "Si3–Si2", "group": "SiH₂(B), which leaves", "length_ang": 3.239, "bond_order": 0.21, "charge": -0.29}, {"atoms": "Si3–O4", "group": "OH", "length_ang": 1.647, "bond_order": 0.75, "charge": -0.92, "hydrogen_bonds_accepted": 0, "angle_from_the_leaving_atom": 81}, {"atoms": "Si3–O5", "group": "OH", "length_ang": 1.646, "bond_order": 0.73, "charge": -0.87, "hydrogen_bonds_accepted": 1, "angle_from_the_leaving_atom": 79}, {"atoms": "Si3–O6", "group": "OH", "length_ang": 1.663, "bond_order": 0.7, "charge": -0.89, "hydrogen_bonds_accepted": 1, "angle_from_the_leaving_atom": 79}, {"atoms": "Si3–O10", "group": "OH", "length_ang": 1.68, "bond_order": 0.66, "charge": -0.87, "hydrogen_bonds_accepted": 1, "angle_from_the_leaving_atom": 176}], "other_changing_bonds": [{"atoms": "Si2–H18", "length_ang": 2.595, "bond_order": 0.07}, {"atoms": "O7–H20", "length_ang": 1.034, "bond_order": 0.64}, {"atoms": "O8–H20", "length_ang": 1.534, "bond_order": 0.19}]}, "the products' complex"], "barrier_at_25_C_kJ_per_mol": {"ωB97M-V": 164.8, "PBE0-D3(BJ)": 156.7, "r²SCAN-D4": 151.5, "LC-ωPBE-D3(BJ)": 178.5, "CCSD(T)": 175.6, "ωB97M-V in C-PCM": 171.6}}, "net_reaction": {"about": "That bond's reaction with the neutral reagent, between separate molecules in the continuum with no explicit water, each at 1 mol/L but for water, which is pure. Against eight measured equilibria, ωB97M-V's net reactions are 28 kJ/mol (109%) too favourable for the four in which HF replaces a borate's OH, and 6 (47%) off on average for the rest.", "smiles": "O + [BH3-][SiH2][Si](O)(O)O >> O[Si](O)(O)O + [BH3-][SiH3]", "free_energy_at_25_C_kJ_per_mol": {"ωB97M-V": -125.7, "PBE0-D3(BJ)": -107.0, "r²SCAN-D4": -121.3, "LC-ωPBE-D3(BJ)": -113.5, "CCSD(T)": -121.9, "ωB97M-V in C-PCM": -131.2}, "energy_without_thermal_terms_by_ωB97M-V_kJ_per_mol": -107.6}, "other_saddles_or_held_points": {"about": "These are the structures' own B3LYP-D4 energies, with no thermal terms, above the reactants' complex. None is on the paths above.", "list": [{"between": ["intermediate 1", "an adduct"], "is_a_saddle": true, "energy_kJ_per_mol": 112.2, "changing_bonds_ang": ["O–H 1.17", "O–H 1.25"]}, {"between": ["the products' complex", "an intermediate with the bond broken and a new group on the centre"], "is_a_saddle": true, "energy_kJ_per_mol": 144.2, "changing_bonds_ang": ["Si–H 1.97", "O–H 1.15"]}, {"between": ["the products' complex", "a side reaction's product"], "is_a_saddle": true, "energy_kJ_per_mol": 170.4, "changing_bonds_ang": ["Si–Si 3.24", "Si–H 2.60", "O–H 1.54", "O–H 1.03"]}, {"between": ["intermediate 1", "an intermediate with the bond broken and a new group on the centre"], "is_a_saddle": true, "energy_kJ_per_mol": 177.7, "changing_bonds_ang": ["Si–Si 3.03"]}]}, "starts_in_the_search": 7911, "series": ["Si(OH)₃ bound to a substituted Si, in which what changes is the group that leaves", "Si(OH)₃–SiH₂BH₃⁻ with each etchant"], "structures_ang": {"the separate cluster": ["B 0.891 0.450 2.001", "Si -0.408 1.034 0.567", "Si -0.320 -0.442 -1.246", "O -0.747 -1.983 -0.768", "O -1.241 -0.161 -2.598", "O 1.186 -0.469 -1.957", "H 0.591 -0.702 2.337", "H 0.841 1.210 2.975", "H 2.025 0.461 1.505", "H -1.867 1.064 0.937", "H -0.184 2.386 -0.051", "H -0.516 -2.241 0.138", "H -2.201 -0.127 -2.479", "H 1.950 -0.481 -1.361"], "the reactants' complex": ["B 1.173 -2.631 0.022", "Si 2.291 -1.085 -0.660", "Si 1.424 1.089 -0.445", "O 1.143 1.512 1.129", "O 2.428 2.329 -0.915", "O 0.028 1.282 -1.338", "O -1.563 -0.896 -1.365", "O -2.029 2.677 -0.101", "O -0.447 -0.389 2.257", "O -2.753 0.232 0.864", "H 0.146 -2.768 -0.652", "H 0.882 -2.460 1.211", "H 1.847 -3.662 -0.081", "H 3.632 -0.957 0.013", "H 2.658 -1.171 -2.117", "H 0.572 0.869 1.624", "H 2.737 2.316 -1.833", "H -2.086 -0.633 -0.573", "H -0.543 0.471 -1.431", "H -0.966 -1.603 -1.049", "H -1.663 3.258 0.583", "H -1.242 2.298 -0.560", "H -0.078 -1.188 1.832", "H -1.315 -0.237 1.815", "H -3.666 0.173 1.183", "H -2.610 1.174 0.588"], "saddle 1": ["B 0.082 -1.460 -2.134", "Si 0.072 -2.104 -0.208", "Si -0.288 -0.597 1.584", "O -0.740 1.056 1.476", "O -2.034 -0.951 1.717", "O 0.067 -1.134 3.165", "O 1.473 0.025 1.470", "O -1.955 2.005 -0.695", "O 2.092 1.644 -0.350", "O 0.298 1.652 -1.973", "H -0.919 -0.766 -2.349", "H 0.089 -2.423 -2.910", "H 1.107 -0.793 -2.326", "H -0.947 -3.203 0.011", "H 1.357 -2.817 0.149", "H 0.017 1.656 1.530", "H -2.224 -1.873 1.495", "H -0.717 -1.518 3.583", "H 1.856 0.955 0.410", "H 2.125 -0.687 1.543", "H -1.607 1.656 0.173", "H -2.213 2.923 -0.523", "H 1.160 1.685 -1.166", "H 2.191 2.511 0.074", "H 0.238 0.695 -2.226", "H -0.583 1.862 -1.521"], "intermediate 1": ["B 0.616 -2.536 0.354", "Si 2.138 -1.241 -0.001", "Si 1.347 0.978 -0.254", "O 2.619 1.755 0.768", "O 0.043 0.363 -1.349", "O 0.126 1.492 0.877", "O -2.300 1.438 -1.754", "O -2.309 1.020 0.784", "O -2.439 -1.555 1.070", "O 1.672 2.128 -1.467", "H 0.977 -3.718 0.376", "H -0.231 -2.384 -0.540", "H 0.116 -2.238 1.448", "H 2.909 -1.547 -1.263", "H 3.233 -1.259 1.041", "H 3.024 1.127 1.381", "H -0.223 -0.535 -1.094", "H 0.496 1.933 1.656", "H -1.349 1.092 -1.705", "H -2.475 1.225 -0.204", "H -1.271 1.224 0.884", "H -2.404 0.010 0.891", "H -1.522 -1.888 0.927", "H -2.965 -1.964 0.365", "H 2.402 2.706 -1.204", "H -2.231 2.376 -1.986"], "saddle 2": ["B 1.317 -2.134 0.531", "Si 2.542 -0.502 0.149", "Si 0.494 1.888 0.590", "O 1.768 2.473 1.466", "O 0.551 1.918 -1.075", "O -0.330 0.595 1.254", "O -1.854 1.065 -2.182", "O -2.482 -0.158 -0.013", "O -1.848 -2.613 -0.231", "O -0.644 3.089 0.771", "H 0.686 -2.338 -0.524", "H 0.492 -1.860 1.427", "H 1.880 -3.188 0.865", "H 3.377 -0.881 -1.078", "H 3.691 -0.544 1.168", "H 2.520 1.857 1.356", "H 1.259 1.294 -1.341", "H 0.155 -0.266 1.257", "H -2.414 1.829 -2.392", "H -2.334 0.307 -0.919", "H -1.716 0.176 0.565", "H -2.285 -1.167 -0.145", "H -0.859 -2.561 -0.177", "H -2.036 -2.997 -1.102", "H -0.943 3.273 1.673", "H -0.988 1.444 -1.893"], "the products' complex": ["B 0.123 -1.972 -2.287", "Si 0.578 -0.587 -3.674", "Si -0.544 1.401 -0.076", "O -1.134 2.214 1.207", "O 1.085 1.417 -0.185", "O -1.155 2.183 -1.375", "O 2.192 0.490 2.104", "O -1.565 -1.213 2.562", "O -0.188 0.944 3.439", "O -1.087 -0.152 0.043", "H 0.583 -3.063 -2.636", "H -1.105 -2.043 -2.176", "H 0.638 -1.655 -1.209", "H 2.039 -0.285 -3.856", "H 0.118 -0.901 -5.071", "H -0.854 1.884 2.095", "H -0.007 0.786 -3.455", "H -0.878 1.863 -2.251", "H 1.418 0.613 2.704", "H 1.575 1.038 0.593", "H 2.361 -0.464 2.103", "H -1.103 -2.062 2.635", "H -0.702 0.105 3.306", "H -0.313 1.203 4.365", "H -0.650 -0.819 -0.536", "H -1.425 -0.925 1.630"], "saddle 3": ["B 1.108 -3.011 -0.014", "Si 2.141 -1.771 1.290", "Si 0.959 0.993 0.084", "O 2.550 1.406 0.183", "O 0.502 -0.080 -1.078", "O 0.142 0.896 1.530", "O -2.318 2.139 -0.893", "O -2.581 1.280 1.498", "O -1.991 -0.003 -2.223", "O 0.271 2.367 -0.594", "H 1.491 -4.192 -0.076", "H 1.188 -2.550 -1.174", "H -0.094 -2.992 0.309", "H 3.639 -2.057 1.110", "H 2.007 -2.401 2.682", "H 3.003 0.685 0.671", "H 0.766 -1.024 -0.944", "H 0.548 0.144 2.021", "H -1.334 2.372 -0.823", "H -2.551 1.802 0.057", "H -1.624 1.062 1.626", "H -3.049 0.432 1.557", "H -1.058 -0.116 -1.910", "H -1.935 0.104 -3.185", "H 0.531 3.218 -0.209", "H -2.310 1.298 -1.496"]}, "run_times": ["search by a learned potential (OrbMol-v2) plus a model of solvation (26 atoms): 746 s on 32 vCPUs (Intel Xeon).", "convergence of saddles, with the descents to their ends, by B3LYP-D4 in C-PCM water, in PySCF, 15 runs (26 atoms): 191 to 1,652 s each on 8 vCPUs (AMD EPYC, Intel Xeon).", "relaxation of the lowest candidates by B3LYP-D4 in C-PCM water, in PySCF, 3 runs (26 atoms): 232 to 483 s each on 8 vCPUs (AMD EPYC, Intel Xeon).", "vibrations by B3LYP-D4 in C-PCM water, in PySCF, 6 runs (26 atoms): 499 to 856 s each on 16 vCPUs (AMD EPYC).", "def2-TZVPD single points in PySCF, in four functionals in SMD water, and in ωB97M-V also in C-PCM and a vacuum, 15 runs (3 to 26 atoms): 18 to 971 s each on 4 vCPUs (AMD EPYC, Intel Xeon).", "search by a learned potential (OrbMol-v2) plus a model of solvation, 2 runs (12 to 14 atoms): 103 to 287 s each on 16 vCPUs (AMD EPYC).", "relaxation of the lowest candidates by B3LYP-D4 in C-PCM water, in PySCF, 5 runs (3 to 14 atoms): 17 to 170 s each on 4 vCPUs (AMD EPYC, Intel Xeon).", "vibrations by B3LYP-D4 in C-PCM water, in PySCF, 5 runs (3 to 14 atoms): 7 to 598 s each on 4 vCPUs (AMD EPYC, Intel Xeon).", "search by a learned potential (OrbMol-v2) plus a model of solvation, 3 runs (3 to 9 atoms): 10 to 208 s each on 4 vCPUs (AMD EPYC, Intel Xeon)."]}